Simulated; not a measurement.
{"formula": "Ba2ZnSbAs", "space_group": "P2_1/m", "property": "dielectric response", "method": {"name": "r²SCAN perturbation theory for the field, and r²SCAN+rVV10 finite displacements for the vibrations, at 0 K", "program": "dft", "known_error": "In our tests against measurements, in r²SCAN, electronic permittivities of main-group and closed-shell compounds were typically 4% too high (65 crystals), and static ones under 20 were 4% off (85, mostly measured at room temperature)."}, "notes": ["In our tests on crystals that have gaps under 1.5 eV and no Pb or Bi, the electronic permittivity was up to 40% off.", "The indices and the reflectance, at normal incidence, hold well below the gap and above the vibrations, and the polarisability is by Clausius and Mossotti's relation. A single permittivity is a mean over directions, and the single index and the reflectance follow from the mean electronic permittivity. The principal indices are listed lowest first, and the birefringence is their spread.", "Tensors have x along a and y in the plane of a and b, and a Born tensor is that of the atom at its site's listed position, with a row for each direction of the field. An element's sites are numbered in the structure's order.", "The listed frequencies are harmonic, at Γ and transverse, with each degenerate set given once. Stability away from Γ wasn't calculated.", "The values leave out spin–orbit coupling.", "The remaining notes are on the crystal's structure and ground state.", "Without spin–orbit coupling, a narrow gap in r²SCAN+rVV10 of a compound of Sb, Te, Hg or Tl can be too wide as well as too narrow."], "caution": "Some of these results are doubtful; see the notes after them.", "structure": {"cell": {"a": 7.793, "b": 4.619, "c": 10, "beta": 106.35}, "sites": [["Ba", "2e", 0.195, 0.25, 0.3997], ["Ba", "2e", 0.2378, 0.25, 0.965], ["Zn", "2e", 0.5135, 0.25, 0.7354], ["Sb", "2e", 0.6757, 0.25, 0.305], ["As", "2e", 0.8265, 0.25, 0.8266]], "relaxed_in": "r²SCAN+rVV10", "starting_structure": "a calculated one from the Alexandria database"}, "values": {"static_permittivity": 18.8, "electronic_permittivity": 9.73, "ionic_permittivity": 9.03, "refractive_index": 3.12, "principal_refractive_indices": [2.726, 3.127, 3.461], "birefringence": 0.734, "reflectance_below_the_gap": 0.265, "electronic_polarisability_Å3_per_formula_unit": 30.7, "static_permittivity_tensor": [[20.8, 0, 1.8], [0, 20.3, 0], [1.8, 0, 15.2]], "electronic_permittivity_tensor": [[9.2, 0, 1.01], [0, 12.0, 0], [1.01, 0, 8.01]], "born_charges_e": [{"site": "Ba1", "mean": 2.55, "tensor": [[2.32, 0, 0.05], [0, 2.56, 0], [-0.05, 0, 2.78]]}, {"site": "Ba2", "mean": 2.69, "tensor": [[2.77, 0, 0.06], [0, 2.42, 0], [0.19, 0, 2.88]]}, {"site": "Zn", "mean": 1.4, "tensor": [[1.46, 0, 0.72], [0, 2.75, 0], [0.67, 0, -0.02]]}, {"site": "Sb", "mean": -3.19, "tensor": [[-2.66, 0, -0.18], [0, -4.41, 0], [-0.2, 0, -2.51]]}, {"site": "As", "mean": -3.44, "tensor": [[-3.88, 0, -0.65], [0, -3.32, 0], [-0.61, 0, -3.11]]}], "infrared_active_frequencies_cm-1": [48, 68, 78, 79, 82, 103, 119, 135, 139, 146, 147, 252], "permittivity_that_each_adds": [1.83, 0.32, 0.01, 1.55, 1.37, 0.08, 0.09, 1.7, 0.87, 0.08, 0.75, 0.38], "other_optical_frequencies_cm-1": [40, 47, 51, 59, 61, 79, 83, 85, 101, 110, 137, 138, 147, 149, 257], "highest_polar_longitudinal_frequency_cm-1": 267}, "ground_state": {"method": "r²SCAN+rVV10", "program": "dft", "energy_above_hull_meV_per_atom": 38, "magnetic_order": "none"}, "notes_on_the_results": {"notes": ["The least direct gap is only 0.55 eV in r²SCAN+rVV10, whose gaps are usually too narrow, so the electronic permittivity and the figures that grow with it may be too large. In our tests r²SCAN's ε∞ was 7% above measurement in GaAs, but 29% in Cu₂O, whose band edge has d states.", "Of the 9.03 that the ions add to the mean permittivity, 1.83 comes from the vibration at 48 cm⁻¹ (kinetic energy 84% Ba), 1.70 from that at 135 cm⁻¹ (76% As and 20% Ba) and 1.55 from that at 79 cm⁻¹ (65% Sb and 30% Ba). The polar vibrations' mean frequency, weighted by what each adds and taken over inverse squares, is 77 cm⁻¹.", "The lowest optical vibration's kinetic energy is 47% Ba, 30% Sb and 20% As, and the highest one's 52% Zn and 47% As.", "The structure's symmetry forbids piezoelectricity."]}, "run_times": {"this_property": ["r²SCAN+rVV10 finite-difference Γ-point phonons with their ground state (10 atoms, 120 k-points): 2.6 min on 16 vCPUs (AMD EPYC).", "r²SCAN DFPT permittivity and Born charges with their ground state (10 atoms, 120 k-points, further k-points of its own for the field's response): 1.7 min on 16 vCPUs (AMD EPYC).", "Together these used 68 vCPU-minutes."]}}